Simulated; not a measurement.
{"title": "Diffusion of B through ZrSi₂, as an interstitial", "series": ["B in silicides, between the sites", "Light impurities in ZrSi₂, between the sites"], "method": "Plane-wave PAW DFT in VASP 6.6.1, in a neutral periodic cell of the ideal crystal, of fixed size, with no spin–orbit coupling. The supercells have no spin, though PBEsol tested the guest's main structures for a moment. The learned potentials PET-MAD-S 1.6 and PET-OMat-S 1.0 proposed structures and shaped the optimiser's steps, and give none of the values. r²SCAN relaxed them with quicker settings: a coarse 2×2×2 k-mesh, a smearing of 0.2 eV, a cutoff of 400 eV, and softer PAW datasets, some with fewer semicore shells. Those also gave the guest's force constants, by central differences with the host held still. Its final energies are single points at 500 eV, with the recommended or harder datasets, on a 4×4×4 mesh in the coarse mesh's density (Harris's energy), extrapolated from a smearing of 0.1 eV to none. For those each structure was given any symmetry that it had within 0.1 Å, and stretched to those datasets' lattice, which was relaxed at 800 eV. r²SCAN+rVV10, PBEsol and RPBE gave single points at those structures on the coarse mesh, stretched to each one's own lattice (for r²SCAN+rVV10 only to first order, by the pressure), and take r²SCAN's correction for the mesh and its force constants. Each relaxed its own gases and elements.", "search": "Between them the potentials found 22 forms and tried 143 paths. r²SCAN's runs on those that could matter numbered 41 for single points, 2 for relaxations and 12 for searches for saddles. Each new saddle that converged was followed down to its ends. Twenty random cases were searched again, harder and from another seed but with the same potentials. They gave no path that was over 0.02 eV (1%) lower. The guest may push out a host atom that stays near, but the crystal has no other defect. In a real film, grain boundaries are often much faster than the lattice.", "definitions": "A migration barrier is the highest saddle of the lowest path found on which the guest can travel without end in those directions, over its lowest form. Directions are on the conventional cell's three axes. The diffusivity is a lone interstitial's, from harmonic transition-state theory for each hop found, summed over the crystal's network of them. It counts only the guest's own vibrations, and leaves out the host's, tunnelling, recrossing, expansion, melting and changes of phase. The theory fails where a barrier is under a few kT, and an error of 0.1 eV is 0.75 decades at 400 °C. The activation energy and D₀ are those of the tangent to ln D against 1/kT. The permeability is the interstitials' steady flux times a film's thickness, with 1 bar of each named gas on one side and no guest on the other. It assumes a dilute solution, surfaces in equilibrium with the gases, and that no compound of the guest forms, so under a reactive gas it's only a coefficient, to be scaled down to the guest's real activity. A relaxation volume is the defect's swelling of the crystal at a fixed shape: the rise in the cell's pressure times its volume, over the bulk modulus for an even scaling of the perfect crystal. A free crystal's can differ much where the crystal is anisotropic or its atoms shift under pressure, and a small one even in sign. The strain energy is roughly what the even swelling would release, and hasn't been taken off.", "known_errors": "The main method was set against measurements of B, C, N or O in compounds: 1 of its activation energies was off by 8% (0.17 eV too high). That had too few cases for a verdict. Any other quantity here is unchecked. In tests, a still finer mesh moved barriers by up to 0.04 eV (3%) in eight cases, harder datasets at 600 eV by up to 0.01 eV (1%) in six, and a self-consistent density by as much in five. The fine mesh's own correction can be 0.2 eV (about 10%), so the path that the coarse one chose may not be quite the lowest. The cell's size wasn't tested. Relaxation volumes come from the coarse mesh, and were up to 12% off for five interstitials, and probably about 20% for copper's vacancy, though one doubtful test gave 50%. A hop that seemed to lie well under the highest had only one single point, which can miss its top.", "doubts": ["Some of these results are doubtful; see the notes after them."], "host": {"name": "ZrSi₂", "structure": "ZrSi₂ type (C49)", "space_group": "Cmcm (63)", "r²SCAN lattice constants, Å": [3.688, 14.867, 3.666], "r²SCAN bulk modulus, under a uniform stretch with no relaxation, GPa": 136, "supercell": "120 sites, about 14 Å or more from their images", "formation energy, eV per atom": {"r²SCAN": -0.66, "r²SCAN+rVV10": -0.68, "PBEsol": -0.76, "RPBE": -0.63}, "r²SCAN mean Bader charges, e": {"Zr": 1.41, "Si": -0.71}}, "traps": "In r²SCAN, the Si vacancy binds this guest by 3.02 eV. In r²SCAN, the Zr vacancy binds this guest by 1.45 eV. That vacancy isn't a plain one: with the guest a host atom leaves its site. With vacancies in equilibrium, r²SCAN has at most about 10^-16 of the guests as interstitials at 400 °C. So a measured diffusivity would be that much lower, unless the guest moves faster with vacancies, which wasn't calculated. Such traps lower the effective diffusivity, but not the steady permeation by interstitials.", "values": {"migration barrier along [0 0 1], eV": {"static": {"r²SCAN": 1.14, "r²SCAN+rVV10": 1.16, "PBEsol": 1.01, "RPBE": 0.95}, "with zero-point energies": {"r²SCAN": 1.13, "r²SCAN+rVV10": 1.15, "PBEsol": 1.0, "RPBE": 0.95}}, "migration barrier within the (0 1 0) plane, eV": {"note": "In r²SCAN+rVV10, PBEsol and RPBE this barrier is an estimate, as the highest hop there has no final energy. That hop keeps its height, with the quicker settings, relative to the nearest saddle in energy that has one.", "static": {"r²SCAN": 1.21, "r²SCAN+rVV10": 1.23, "PBEsol": 1.23, "RPBE": 1.07}, "with zero-point energies": {"r²SCAN": 1.19, "r²SCAN+rVV10": 1.22, "PBEsol": 1.22, "RPBE": 1.06}}, "migration barrier in all three dimensions, eV": {"static": {"r²SCAN": 1.24, "r²SCAN+rVV10": 1.28, "PBEsol": 1.29, "RPBE": 1.11}, "with zero-point energies": {"r²SCAN": 1.25, "r²SCAN+rVV10": 1.29, "PBEsol": 1.3, "RPBE": 1.12}}, "agreement": "r²SCAN, r²SCAN+rVV10, PBEsol and RPBE put the lowest static barrier from 0.95 to 1.16 eV, a spread of 18% of r²SCAN's value.", "diffusivity in the fastest direction": {"direction, in r²SCAN at 400 °C": "along [1 0 0]", "log₁₀ D, with D in m²/s": {"100 °C": {"r²SCAN": -21.8, "r²SCAN+rVV10": -22.2, "PBEsol": -20.3, "RPBE": -19.5}, "400 °C": {"r²SCAN": -14.4, "r²SCAN+rVV10": -14.7, "PBEsol": -14.1, "RPBE": -13.5}, "800 °C": {"r²SCAN": -11.0, "r²SCAN+rVV10": -11.2, "PBEsol": -11.1, "RPBE": -10.4}}, "activation energy at 400 °C, eV": {"r²SCAN": 1.23, "r²SCAN+rVV10": 1.26, "PBEsol": 1.04, "RPBE": 1.09}, "log₁₀ D₀ at 400 °C, with D₀ in m²/s": {"r²SCAN": -5.3, "r²SCAN+rVV10": -5.3, "PBEsol": -6.3, "RPBE": -5.3}}, "diffusivity in the slowest direction": {"direction, in r²SCAN at 400 °C": "along [0 1 0]", "log₁₀ D, with D in m²/s": {"100 °C": {"r²SCAN": -22.8, "r²SCAN+rVV10": -23.2, "PBEsol": -23.4, "RPBE": -21.0}, "400 °C": {"r²SCAN": -15.4, "r²SCAN+rVV10": -15.6, "PBEsol": -15.7, "RPBE": -14.3}, "800 °C": {"r²SCAN": -12.0, "r²SCAN+rVV10": -12.1, "PBEsol": -12.1, "RPBE": -11.3}}, "activation energy at 400 °C, eV": {"r²SCAN": 1.23, "r²SCAN+rVV10": 1.26, "PBEsol": 1.28, "RPBE": 1.09}, "log₁₀ D₀ at 400 °C, with D₀ in m²/s": {"r²SCAN": -6.2, "r²SCAN+rVV10": -6.2, "PBEsol": -6.1, "RPBE": -6.1}}, "log₁₀ of the permeability in the fastest direction, in atoms m⁻¹ s⁻¹": {"under B₂H₆ and H₂": {"100 °C": {"r²SCAN": -19.9, "r²SCAN+rVV10": -19.0, "PBEsol": -16.6, "RPBE": -16.8}, "400 °C": {"r²SCAN": 1.6, "r²SCAN+rVV10": 2.1, "PBEsol": 3.0, "RPBE": 3.0}, "800 °C": {"r²SCAN": 11.8, "r²SCAN+rVV10": 12.1, "PBEsol": 12.3, "RPBE": 12.6}}}}, "the lowest form, in r²SCAN": {"form": "The guest is on a site of Si, 0.32 Å from its centre. An atom of Si (2.0 Å from the guest) lies off the sites, or shares one.", "guest's nearest atoms' distances, Å": {"Si": [2.04, 2.1, 2.1]}, "guest's Bader charge, e": -1.68, "guest's Bader volume, Å³": 14.1, "quanta of the guest's vibrations, meV": [39, 60, 69], "relaxation volume, Å³": 3.5, "strain energy of the fixed cell, eV": 0.0, "atoms around the guest (x y z from it, Å)": "Si 0.00 -2.04 0.00; Si 0.00 1.14 -1.77; Si 0.00 1.14 1.77; Zr 1.84 2.02 0.00; Zr -1.84 2.02 0.00; Zr -1.83 -1.12 1.80; Zr -1.83 -1.12 -1.80; Zr 1.83 -1.12 1.80; Zr 1.83 -1.12 -1.80"}, "the highest saddle for travel along [0 0 1], in r²SCAN": {"on a hop in which": "the guest moves 2.04 Å, an atom of Si moves 1.79 Å and an atom of Si moves 1.79 Å", "form": "The guest lies 1.19 Å from the nearest site, which is one of Si. Sites with no atom of their own within 0.7 Å: Si (1.2 Å from the guest), Si (1.2 Å from the guest). An atom of Si (1.9 Å from the guest) lies off the sites, or shares one. An atom of Si (1.9 Å from the guest) lies off the sites, or shares one.", "guest's nearest atoms' distances, Å": {"Si": [1.9, 1.9]}, "guest's Bader charge, e": -1.98, "guest's Bader volume, Å³": 14.1, "quanta of the guest's vibrations across the path, meV": [53, 102], "relaxation volume, Å³": 8.0, "strain energy of the fixed cell, eV": 0.01, "atoms around the guest (x y z from it, Å)": "Si 0.00 -1.57 1.07; Si 0.00 1.57 -1.07; Zr -1.84 -1.54 -0.90; Zr 1.84 1.54 0.90; Zr -1.84 1.54 0.90; Zr 1.84 -1.54 -0.90; Si 0.00 -0.53 -2.62; Si 0.00 0.53 2.62"}, "the highest saddle for travel within the (0 1 0) plane, in r²SCAN": {"on a hop in which": "the guest moves 2.32 Å and an atom of Si moves 1.39 Å", "form": "The guest lies 1.09 Å from the nearest site, which is one of Si. Site with no atom of its own within 0.7 Å: Si (1.1 Å from the guest). An atom of Si (1.9 Å from the guest) lies off the sites, or shares one.", "guest's nearest atoms' distances, Å": {"Si": [1.85, 1.97], "Zr": [2.35]}, "guest's Bader charge, e": -1.6, "guest's Bader volume, Å³": 13.7, "quanta of the guest's vibrations across the path, meV": [45, 95], "relaxation volume, Å³": 11.6, "strain energy of the fixed cell, eV": 0.03, "atoms around the guest (x y z from it, Å)": "Si 1.18 -0.99 1.02; Si -1.57 -0.50 -1.08; Zr -1.46 1.64 0.82; Si 0.42 2.35 -1.02; Si 2.39 -0.53 -1.12; Zr 0.42 -2.57 -1.00; Zr 2.26 1.52 0.81; Si 0.44 -0.50 -2.88; Si -1.40 -0.56 2.67; Si -3.27 -0.53 0.84"}, "the highest saddle for travel in all three dimensions, in r²SCAN": {"on a hop in which": "an atom of Si moves 1.05 Å", "form": "The guest lies 1.69 Å from the nearest site, which is one of Si.", "guest's nearest atoms' distances, Å": {"Si": [1.94, 2.0, 2.31], "Zr": [2.25, 2.26, 2.4]}, "guest's Bader charge, e": -1.88, "guest's Bader volume, Å³": 12.3, "quanta of the guest's vibrations, meV": [49, 67, 93], "relaxation volume, Å³": 10.9, "strain energy of the fixed cell, eV": 0.03, "atoms around the guest (x y z from it, Å)": "Si -1.73 0.87 -0.19; Si 1.97 0.27 -0.15; Zr 0.28 -2.22 -0.25; Zr 0.24 1.36 1.78; Si -1.46 -1.00 1.48; Zr 0.21 1.23 -2.05; Si -1.60 -1.10 -1.96; Si 2.06 -1.28 1.69; Si 2.08 -1.23 -2.07; Si 0.21 3.42 -0.18"}, "path": {"about": "These hops can be repeated without end, with any steps between forms that differ by under 0.35 Å, which are taken to have no barrier and aren't listed. Energies here are r²SCAN's with the quicker settings, which can be 0.1 eV or more off, over form A, which is the lowest. A form with no energy wasn't fully relaxed in DFT, and its shape may be a learned potential's.", "forms": {"A": {"energy, eV": 0.0, "form": "The guest is on a site of Si, 0.32 Å from its centre. An atom of Si (2.0 Å from the guest) lies off the sites, or shares one.", "guest's nearest atoms' distances, Å": {"Si": [2.04, 2.1, 2.1]}}}, "hops": [{"from": "A", "to": "A", "in which": "the guest moves 2.04 Å, an atom of Si moves 1.79 Å and an atom of Si moves 1.79 Å", "top, eV": 1.21}]}, "notes_on_the_results": {"doubts": ["At a limiting saddle it's mostly the host's atoms that move, so its prefactor assumes a quantum of 20 meV for them.", "A hop for a further direction lies only a little under the highest by a single point, and its saddle wasn't converged, so that barrier might be higher."]}, "run_times": ["a perfect crystal, relaxed in r²SCAN in VASP, 5 runs (2 to 12 atoms): 74 to 1,151 s each on 32 vCPUs (AMD EPYC, Intel Xeon).", "a perfect crystal, relaxed in PBEsol in VASP, 4 runs (2 to 12 atoms): 35 to 1,003 s each on 32 vCPUs (AMD EPYC, Intel Xeon).", "a perfect crystal, relaxed in RPBE in VASP, 4 runs (2 to 12 atoms): 33 to 723 s each on 32 vCPUs (AMD EPYC, Intel Xeon).", "a perfect crystal, relaxed in r²SCAN+rVV10 in VASP, 4 runs (2 to 12 atoms): 77 to 1,486 s each on 32 vCPUs (AMD EPYC, Intel Xeon).", "a reference gas, relaxed in r²SCAN in VASP, with its vibrations, 2 runs (2 to 8 atoms): 197 to 926 s each on 16 vCPUs (AMD EPYC).", "a reference gas, relaxed in PBEsol in VASP, with its vibrations, 2 runs (2 to 8 atoms): 195 to 347 s each on 16 vCPUs (AMD EPYC).", "a reference gas, relaxed in RPBE in VASP, with its vibrations, 2 runs (2 to 8 atoms): 90 to 338 s each on 16 vCPUs (AMD EPYC).", "a reference gas, relaxed in r²SCAN+rVV10 in VASP, with its vibrations, 2 runs (2 to 8 atoms): 550 to 2,376 s each on 16 vCPUs (AMD EPYC).", "single points in r²SCAN and r²SCAN+rVV10 in VASP, with Bader charges by critic2, and r²SCAN's levels on the fine mesh, 8 runs (120 to 121 atoms): 3,052 to 7,531 s each on 32 vCPUs (AMD EPYC, Intel Xeon).", "a PBEsol single point in VASP, on the coarse mesh, 8 runs (120 to 121 atoms): 441 to 989 s each on 16 vCPUs (AMD EPYC, Intel Xeon).", "a RPBE single point in VASP, on the coarse mesh, 8 runs (120 to 121 atoms): 593 to 1,136 s each on 16 vCPUs (AMD EPYC, Intel Xeon).", "a search for forms and paths with the learned potential PET-MAD-S 1.6, which only proposes structures (121 atoms): 627 s on 8 vCPUs (Intel Xeon).", "a search for forms and paths with the learned potential PET-OMat-S 1.0, which only proposes structures (121 atoms): 615 s on 8 vCPUs (Intel Xeon).", "the choice of the next runs, with any further paths from the learned potential PET-MAD-S 1.6, 7 runs: 2 to 464 s each on 4 vCPUs (AMD EPYC, Intel Xeon).", "a r²SCAN single point in VASP, to screen a proposed structure, 41 runs (121 atoms): 662 to 1,701 s each on 16 vCPUs (AMD EPYC, Intel Xeon).", "a r²SCAN relaxation in VASP, with the guest's force constants, 2 runs (121 atoms): 2,207 to 2,858 s each on 32 vCPUs (AMD EPYC, Intel Xeon).", "a r²SCAN search for a saddle in VASP, with the guest's force constants and a descent to its ends, 11 runs (121 atoms): 2,305 to 15,359 s each on 32 vCPUs (AMD EPYC, Intel Xeon).", "a r²SCAN search for a saddle in VASP, from an elastic band, with the guest's force constants and a descent to its ends (121 atoms): 5,152 s on 32 vCPUs (Intel Xeon).", "PBEsol single points in VASP, with and without spin, 2 runs (121 atoms): 1,881 to 2,112 s each on 16 vCPUs (AMD EPYC)."]}